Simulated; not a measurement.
{"formula": "FePa(PO4)2", "space_group": "P-1", "property": "effective masses", "method": {"name": "r²SCAN+U without spin–orbit coupling or phonons, as the bare bands' conductivity masses, averaged over each edge's carriers at 300 K", "program": "The DFT code and BoltzTraP2 26.3.1"}, "notes": ["A carrier's mass is the harmonic mean over directions.", "The distance to the next band is the least at one k-point, among the states within 0.1 eV of the edge.", "The moments are held in their order, which a real crystal may have lost at 300 K. Another order, even of nearly the same energy, can halve or double a heavy mass.", "Values are capped at 50 mₑ. A heavier mass is only rough, and the interpolation's noise can make it far too light.", "These masses can depend strongly on the U, and with the same U two codes differed by a quarter in one of our tests. Real carriers in such a crystal may hop as small polarons, which are left out.", "In reality an actinide's 5f bands are much changed by spin–orbit coupling and by correlation, which are left out, so the figures for any edge that is made of them are only a rough guide.", "The remaining notes are on the crystal's structure and ground state.", "Few compounds of Pa have been made, so a missing competing phase is likelier than usual.", "A partly filled 5f shell has several states in r²SCAN, and a calculation can end in one that is up to 0.1 eV per atom above the lowest, with another gap and another ranking of the magnetic orders. An order of the 5f electrons can distort a crystal far more here than it really does: in our tests it strained a cubic one by 3.5%.", "r²SCAN puts the filled 5f levels of protactinium too high and the empty ones too low, so the real gap may be much wider than r²SCAN's, as it was by 1.5 to 2 eV in our tests of three dioxides.", "r²SCAN+U can choose the wrong magnetic order, or give one to a crystal that really has none."], "caution": "Some of these results are doubtful; see the notes after them.", "structure": {"cell": {"a": 5.122, "b": 5.126, "c": 6.69, "alpha": 89.03, "beta": 89.16, "gamma": 60.39}, "sites": [["Fe", "1a", 0, 0, 0], ["Pa", "1b", 0, 0, 0.5], ["P", "2i", 0.3343, 0.3354, 0.2893], ["O", "2i", 0.1581, 0.1847, 0.2186], ["O", "2i", 0.1854, 0.6642, 0.2192], ["O", "2i", 0.3322, 0.3304, 0.518], ["O", "2i", 0.3378, 0.8366, 0.7818]], "relaxed_in": "r²SCAN+U (U = 2.5 eV on Fe)", "starting_structure": "a calculated one from the Alexandria database"}, "values": {"electron_mass_mₑ": "over 50", "electron_masses_by_direction_mₑ": {"at 5° from [101]": "over 50", "at 21° from [10−1]": "over 50", "normal to the ac plane": "over 50"}, "electron_density_of_states_mass_mₑ": 30, "effective_density_of_conduction_states_at_300_K_per_cm3": 4e+21, "distance_to_the_next_conduction_band_of_its_spin_eV": 0.32, "hole_mass_mₑ": "over 50", "hole_masses_by_direction_mₑ": {"at 2° from the normal to the ab plane": "over 50", "at 3° from a": "over 50", "at 2° from the normal to the ac plane": "over 50"}, "hole_density_of_states_mass_mₑ": 29, "effective_density_of_valence_states_at_300_K_per_cm3": 3.8e+21, "distance_to_the_next_valence_band_of_its_spin_eV": 0.82}, "ground_state": {"method": "r²SCAN+U", "program": "dft", "energy_above_hull_meV_per_atom": 72, "magnetic_order": "antiferromagnetic", "kind_of_order_is_decided_in_this_method": false}, "notes_on_the_results": {"notes": ["Electrons: 290 mₑ at 5° from [101], 430 at 21° from [10−1] and 5000 normal to the ac plane, with a harmonic mean of 500. Their density-of-states mass, with all bands and valleys, is 29.6 mₑ. At the edge's own wavevector, the next band of its spin lies 0.35 eV higher. Among the states within 0.1 eV of the edge, that vertical distance falls to about 0.32 eV.", "Holes: 73 mₑ at 2° from the normal to the ab plane, 1100 at 3° from a and 1400 at 2° from the normal to the ac plane, with a harmonic mean of 200. Their density-of-states mass, with all bands and valleys, is 28.6 mₑ. At the edge's own wavevector, the next band of its spin lies 1.00 eV lower. Among the states within 0.1 eV of the edge, that vertical distance falls to about 0.82 eV.", "The gap of these bands, 0.90 eV, is well under HSE06's, 2.95, so their edges may be other states than the real ones, or have other shapes.", "The magnetic cell is twice as large as the crystal's primitive cell. That folds the bands, so the next band can be the same one, brought from another wavevector.", "The remaining notes are on the crystal's structure and ground state.", "The crystal's relaxation began in space group P-3m1 with 12 atoms in the primitive cell, and didn't keep that symmetry.", "The lowest calculated mixture of competing phases rests on the fitted energy of Fe, with which that metal's compounds are usually off by 0.1 eV for each of its atoms, and seldom by over 0.3. Alloys and other metal-rich compounds of Fe are left out in r²SCAN+U, and one of them might lower the mixture.", "The ground state's moments on protactinium are the spins alone, without the orbital moments that spin–orbit coupling brings. The real moments on protactinium, and their order, may be quite different, or they may vanish.", "The magnetic order is undecided, since the lowest states are too close to rank with confidence."], "on_the_method": {"known_error": "We have no test on magnets or on bands as narrow as its electrons' and holes', whose masses depend strongly on the functional and the U, and whose real carriers often hop as small polarons."}}, "run_times": {"this_property": ["r²SCAN+U single point with band energies, 4 runs (24 atoms, 144 k-points, spin-polarised): from 77 s (bands at 40 k-points) to 1.9 min (bands at 320 k-points) on 16 vCPUs (AMD EPYC), summing to 6.3 min.", "BoltzTraP2, band interpolation and Boltzmann transport (24 atoms, 8 bands, 85 irreducible k-points): 5 s on 4 vCPUs (AMD EPYC).", "Together these used 1.7 vCPU-hours."]}}